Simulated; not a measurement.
{"formula": "Sc3Sn", "space_group": "P6_3/mmc", "property": "plasma frequency and Fermi velocity", "method": {"name": "r²SCAN", "program": "The DFT code and BoltzTraP2 26.3.1", "known_error": "In our tests on 28 metals, its plasma frequencies missed the measured ones by 13% in the median and were mostly too high, most of all in the magnets Fe and FeSn, at 1.7 and 2.6 times the measured."}, "notes": ["BoltzTraP2 interpolated the bands from 624 irreducible k-points. The sums over the Fermi surface are at 300 K, without spin–orbit coupling. The plasma frequency is Drude's, unscreened. All electrons are taken to have one mean free path λ, which isn't calculated. Correlations that make electrons heavier are left out.", "These are the figures of the magnetic order that is given, and can change much with that order.", "The remaining notes are on the crystal's structure and ground state.", "r²SCAN can give a metal moments that are too large, or that the real one lacks, and can choose the wrong order."], "caution": "The crystal's structure or ground state is in some doubt; see the notes after the results.", "structure": {"cell": {"a": 6.364, "c": 5.197}, "sites": [["Sc", "6h", 0.8309, 0.6618, 0.25], ["Sn", "2c", "1/3", "2/3", 0.25]], "relaxed_in": "r²SCAN", "starting_structure": "a calculated one from the Materials Project"}, "values": {"plasma_frequency_eV": 2.61, "rms_fermi_velocity_1e5_m_per_s": 3.56, "resistivity_times_mean_free_path_1e-16_ohm_m2": 27.4, "lowest_plasma_frequency_eV": 2.46, "highest_plasma_frequency_eV": 2.68, "resistivity_times_mean_free_path_along_best_axis_1e-16_ohm_m2": 26.6, "resistivity_times_mean_free_path_along_worst_axis_1e-16_ohm_m2": 29.2, "spin_polarisation_of_current_percent": -24}, "ground_state": {"method": "r²SCAN", "program": "dft", "energy_above_hull_meV_per_atom": 0, "magnetic_order": "ferromagnetic"}, "notes_on_the_results": {"notes": ["The plasma frequency is 2.68 eV in the ab plane and 2.46 along c, with a root mean square of 2.61.", "The resistivity times λ is 26.6 × 10⁻¹⁶ Ω m² in the ab plane and 29.2 along c, with a harmonic mean of 27.4.", "The mean plasma frequency is 1.61 eV for the majority spin and 2.05 eV for the minority spin, which add in squares. In these sums the two spins have 0.17 and 0.29 states per eV and atom, with root-mean-square velocities of 3.61 and 3.54 × 10⁵ m/s. With one relaxation time, the current's spin polarisation is 24%, in favour of the minority spin.", "The remaining notes are on the crystal's structure and ground state.", "Learned potentials relaxed some other structures of this formula and put them higher, and DFT didn't calculate them, so one may still be lower."]}, "run_times": {"this_property": ["r²SCAN single point with band energies, 7 runs (8 atoms, 640 k-points, spin-polarised): from 15 s (bands at 50 k-points) to 30 s (bands at 624 k-points) on 16 vCPUs (AMD EPYC), summing to 2.5 min.", "BoltzTraP2, band interpolation and Boltzmann transport, 4 runs (8 atoms): from 4 s (15 bands, 50 irreducible k-points) to 8 s (15 bands, 624 irreducible k-points) on 4 vCPUs (Intel Xeon), summing to 21 s.", "Together these used 42 vCPU-minutes."]}}